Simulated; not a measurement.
{"formula": "KBr", "space_group": "Fm-3m", "property": "spin–orbit splittings at the band edges", "method": {"name": "r²SCAN with spin–orbit coupling", "program": "dft", "known_error": "In our tests on 11 semiconductors with no atom heavier than tellurium, r²SCAN's split-off energies were typically 5% under the measured ones (in Carrier and Wei, arXiv:cond-mat/0403409), while its gaps are usually too narrow, and its spin splittings have had only one test against measurement (Sakano et al., arXiv:1205.3005)."}, "notes": ["The bands, and so the gap, were made self-consistent with spin–orbit coupling, with no atom moved.", "The crystal has an inversion, which with time reversal keeps every level twofold, so no band's spins are split.", "The remaining notes are on the crystal's structure and ground state.", "The gap of a halide in r²SCAN+rVV10 is typically 25 to 35% too narrow, by our tests."], "caution": "The crystal's structure or ground state is in some doubt; see the notes after the results.", "values": {"r²SCAN_gap_without_the_coupling_eV": 5.16, "r²SCAN_gap_with_the_coupling_eV": 5.0, "valence_top_at": "Γ", "conduction_bottom_at": "Γ", "valence_split_off_energy_eV": 0.49, "valence_spin_splitting_meV": 0, "valence_spin_splitting_coefficient_α_eV_Å": 0, "conduction_spin_splitting_meV": 0, "conduction_spin_splitting_coefficient_α_eV_Å": 0}, "measured": ["The measured band gap is 7.4 eV, at an unstated temperature, taken here to be of the form with space group Fm-3m (quoted by Aguado et al., arXiv:cond-mat/9809176, 1998).", "A measured gap includes the effects of vibrations and of spin–orbit coupling, which usually narrow it, and an optical one is lower again by the exciton's binding. Where the gap is indirect, a value that isn't said to be direct or indirect may be the lowest direct gap.", "Measured: band gap 7.3 eV (threshold of recombination-luminescence excitation).", "Measured: band gap 7.4 eV.", "Measured: optical gap 6.7 eV (lowest absorption peak)."], "structure": {"cell": {"a": 6.54}, "sites": [["K", "4a", 0, 0, 0], ["Br", "4b", 0.5, 0.5, 0.5]], "relaxed_in": "r²SCAN+rVV10", "starting_structure": "a measured one from the Crystallography Open Database"}, "ground_state": {"method": "r²SCAN+rVV10", "program": "dft", "energy_above_hull_meV_per_atom": 0, "magnetic_order": "none"}, "notes_on_the_results": {"notes": ["Without the coupling, the valence edge at Γ is a threefold level. With it, the edge there is fourfold, counting spins, and a twofold level lies 490 meV lower, which is the split-off energy.", "Without the coupling, the conduction edge isn't a threefold level that lies clear of the other bands, so it gets no split-off energy.", "The remaining notes are on the crystal's structure and ground state.", "Learned potentials relaxed some other structures of this formula and put them higher, and DFT didn't calculate them, so one may still be lower."]}, "run_times": {"this_property": ["r²SCAN single point, 2 runs (2 atoms): 4 s (5×5×5 k-mesh) and 4 s (8×8×8 k-mesh) on 4 vCPUs (AMD EPYC).", "r²SCAN single point with band energies, 2 runs (2 atoms, 5×5×5 k-mesh): 3 s (bands at 2 k-points) and 4 s (bands at 47 k-points) on 4 vCPUs (AMD EPYC).", "r²SCAN+SOC single point with band energies (2 atoms, 5×5×5 k-mesh, with a search for the band edges over many further k-points): 4 s on 4 vCPUs (AMD EPYC).", "Together these used 76 vCPU-seconds."]}}